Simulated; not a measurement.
{"formula": "La6CoNiSn2", "space_group": "I4/mmm", "property": "optical response and colour of a metal", "method": {"name": "r²SCAN", "program": "dft", "known_error": "In our tests on 21 metals, its reflectance near 633 nm missed the measured one by 4 percentage points in the median, but by 19 to 28 in copper, TiN and AuAl₂, and in an earlier test by 38 in VN."}, "notes": ["The spectrum is that of independent particles, without local fields or spin–orbit coupling. The free electrons' damping isn't calculated, but taken as 0.1 eV. The transitions between bands are smeared by 0.1 eV, and their lifetimes, which would smooth peaks and dips, are left out.", "A reflectance is a flat surface's at normal incidence, and the colour is that of its mirror reflection in daylight. They and ε are means over polarisations. The film is free-standing and has that mean ε, and the sunlight is AM1.5G. The sphere is far smaller than the wavelength, and a value for a range is a mean over photon energy. The dip is the lowest clear local minimum from 390 to 750 nm, and its place is only rough.", "r²SCAN misplaces the f levels of La, so the transitions from or to them are unreliable.", "The lowest plasmon is taken as the first energy at which ε₁ rises through zero with an ε₂ under 2, or under 5 if that zero is sharp. The strongest peak of energy loss can lie far higher. Over 8 eV ε₁ often grazes zero, so the plasmon can be many eV wide, and another zero could have counted. Its energy hasn't been tested against measurement.", "The remaining notes are on the crystal's structure and ground state.", "r²SCAN puts the magnetic metals Cr, Fe and Co too low in energy beside many of their compounds, so one that has been made can seem unstable, most of all where that element is among its competing phases."], "values": {"unscreened_plasma_energy_of_free_electrons_eV": 2.27, "least_unscreened_plasma_energy_over_polarisations_eV": 2.04, "polarisation_of_plasmon_and_onset": "across c", "lowest_plasmon_eV": 11.5, "interband_onset_eV": null, "reflectance_percent": {"450 nm": 54, "550 nm": 48, "633 nm": 47, "650 nm": 48}, "permittivity_at_633_nm": {"ε1": 3.6, "ε2": 16}, "dip_in_reflectance": {"wavelength_nm": 610, "reflectance_percent": 46}, "interband_ε2": {"0.5 eV": 57, "0.75 eV": 37, "1 eV": 29, "1.25 eV": 32, "1.5 eV": 23, "2 eV": 16, "3 eV": 14, "5 eV": 6.8}, "colour_CIELAB": {"L*": 75, "a*": 2, "b*": -5, "C*": 6}, "sunlight_absorbed_by_an_opaque_piece_percent": 46, "daylight_through_a_10_nm_film_percent": 26, "width_of_hyperbolic_range_eV": 0.0, "absorption_of_a_small_sphere_in_water_um2_per_um3": {"400 to 700 nm": 14, "700 to 1350 nm": 5.5}, "mean_interband_ε2_from_800_to_2500_nm": 34}, "structure": {"cell": {"a": 7.501, "c": 10.824}, "sites": [["La", "4e", 0, 0, 0.2672], ["La", "8h", 0.2373, 0.2373, 0], ["Co", "2a", 0, 0, 0], ["Ni", "2b", 0, 0, 0.5], ["Sn", "4d", 0, 0.5, 0.25]], "relaxed_in": "r²SCAN", "starting_structure": "a calculated one from the Alexandria database"}, "ground_state": {"method": "r²SCAN", "program": "dft", "energy_above_hull_meV_per_atom": 53, "magnetic_order": "none"}, "notes_on_the_results": {"notes": ["The free electrons' plasma energy is 2.27 eV (2.4 across c and 2.0 along c). The plasmon is given for light polarised across c, where the crystal conducts best. That polarisation's ε₁ first rises through zero at 0.22 eV, but with an ε₂ of 95 that is too damped to count as a plasmon. The lowest zero that is sharp, or has little loss, is the plasmon at 11.50 eV.", "Up to 8 eV, the mean ε₂ of the transitions between bands has local peaks of 20 at 2.7 eV and 17 at 3.9 eV. For light polarised across c, the ε₂ of the transitions between bands is already over 1 at 0.3 eV, the lowest energy that is looked at, so no onset is given. A clear window, in which it stays under 1 just above the plasmon, is looked for only where the plasmon lies under 5 eV.", "At 633 nm, depending on the polarisation, it reflects 48% across c and 44% along c, a contrast of 4 points.", "The absorption of a small sphere of it in water has no strong, clear peak between 0.5 and 5 eV, but rises to 75 μm² per μm³ by 5 eV. The sphere's plasmon needs ε₁ near −3.5 and a small ε₂.", "From 3.17 eV to 3.54 eV, ε₁ is negative for one polarisation and positive for another, and that is the widest of several such stretches. But to count as hyperbolic it has to be larger in size than ε₂ in both, and no such range is 0.05 eV wide. Within that stretch it comes nearest at 3.24 eV, where ε is 0.52 + 13i across c and −1.7 + 13i along c."]}, "run_times": {"this_property": ["r²SCAN single point with independent-particle optics (10 atoms, 200 k-points, 100-point k-mesh for the optics, 231 bands, k·p interpolation between the k-points): 2.5 min on 4 vCPUs (AMD EPYC)."]}}